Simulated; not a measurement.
{"formula": "YZr3Co8", "space_group": "R3m", "property": "electric field gradients and quadrupole couplings", "method": {"name": "r²SCAN", "program": "dft", "known_error": "In our tests on 74 crystals, none a known magnet or with a U, 83 quadrupole couplings lay typically 10% from the measured ones, but small ones can be far off, and in four salts with nearly degenerate d orbitals Fe's Mössbauer splittings were mostly 1.6 to 3 times too large."}, "notes": ["The gradients are for atoms at rest. Vzz is the tensor's principal value of largest size. A coupling is the size of eQVzz/h, for the isotope's tabulated quadrupole moment Q (Stone, IAEA, INDC(NDS)-0833, 2021). A site's number counts its element's sites in the structure's order.", "The gradients are those of the magnetic state, whose order, uneven filling of the orbitals or slight distortion can give a site a gradient or an asymmetry that the structure's symmetry forbids. Where it makes a site's atoms differ, the largest is given. An NQR line leaves out the hyperfine field of that order, which would split it.", "The remaining notes are on the crystal's structure and ground state.", "r²SCAN puts the magnetic metals Cr, Fe and Co too low in energy beside many of their compounds, so one that has been made can seem unstable, most of all where that element is among its competing phases.", "r²SCAN can give a metal moments that are too large, or that the real one lacks, and can choose the wrong order."], "caution": "Some of these results are doubtful; see the notes after them.", "values": {"sites": {"Y": {"Vzz_1e21_V_per_m2": -0.33, "asymmetry": 0.0}, "Zr1": {"Vzz_1e21_V_per_m2": 1.69, "asymmetry": 0.0, "isotope": "91Zr", "quadrupole_coupling_size_MHz": 7.18, "highest_NQR_line_MHz": 2.15}, "Zr2": {"Vzz_1e21_V_per_m2": 0.13, "asymmetry": 0.0, "isotope": "91Zr", "quadrupole_coupling_size_MHz": 0.573, "highest_NQR_line_MHz": 0.172}, "Zr3": {"Vzz_1e21_V_per_m2": -1.66, "asymmetry": 0.0, "isotope": "91Zr", "quadrupole_coupling_size_MHz": 7.07, "highest_NQR_line_MHz": 2.12}, "Co1": {"Vzz_1e21_V_per_m2": -3.69, "asymmetry": 0.0, "Vzz_axis": "along c", "isotope": "59Co", "quadrupole_coupling_size_MHz": 37.5, "highest_NQR_line_MHz": 8.03}, "Co2": {"Vzz_1e21_V_per_m2": -4.51, "asymmetry": 0.0, "Vzz_axis": "along c", "isotope": "59Co", "quadrupole_coupling_size_MHz": 45.8, "highest_NQR_line_MHz": 9.82}, "Co3": {"Vzz_1e21_V_per_m2": -4.42, "asymmetry": 0.0, "Vzz_axis": "at 34° to its shortest bond (to Co)", "isotope": "59Co", "quadrupole_coupling_size_MHz": 44.9, "highest_NQR_line_MHz": 9.61}, "Co4": {"Vzz_1e21_V_per_m2": -3.85, "asymmetry": 0.03, "Vzz_axis": "at 35° to its shortest bond (to Co)", "isotope": "59Co", "quadrupole_coupling_size_MHz": 39.1, "highest_NQR_line_MHz": 8.39}}}, "structure": {"cell": {"a": 4.944, "c": 24.258}, "sites": [["Y", "3a", 0, 0, 0], ["Zr", "3a", 0, 0, 0.1258], ["Zr", "3a", 0, 0, 0.5004], ["Zr", "3a", 0, 0, 0.6242], ["Co", "3a", 0, 0, 0.3126], ["Co", "3a", 0, 0, 0.8127], ["Co", "9b", 0.1658, 0.8342, 0.3976], ["Co", "9b", 0.1678, 0.8322, 0.8945]], "relaxed_in": "r²SCAN", "starting_structure": "a calculated one from the Alexandria database"}, "ground_state": {"method": "r²SCAN", "program": "dft", "energy_above_hull_meV_per_atom": 55, "magnetic_order": "ferromagnetic"}, "notes_on_the_results": {"notes": ["By Löwdin's projections, Co2's d orbitals hold 7.79 electrons, and dxy + dx²−y² − (dxz + dyz)/2 − dz² is −0.01, with z along the axis of Vzz; Co3's d orbitals hold 7.81 electrons, and dxy + dx²−y² − (dxz + dyz)/2 − dz² is +0.02, with z along the axis of Vzz; Co4's d orbitals hold 7.79 electrons, and dxy + dx²−y² − (dxz + dyz)/2 − dz² is +0.01, with z along the axis of Vzz. These counts move charge from anions to cations, so they compare only between sites with like neighbours, and to about 0.03 electron. A positive imbalance makes Vzz more positive, but uneven p orbitals, which aren't counted, often outweigh it.", "At Y, Zr1, Zr2 and Zr3, a coarser mesh of k-points may change the gradient by up to a quarter, or by 0.04 × 10²¹ V/m² where it is small."]}, "run_times": {"this_property": ["r²SCAN single point with electric field gradients, 2 runs (12 atoms, spin-polarised): 60 s (500 k-points) and 1.7 min (1,323 k-points) on 16 vCPUs (AMD EPYC).", "r²SCAN single point (12 atoms, 500 k-points, spin-polarised): 68 s on 16 vCPUs (AMD EPYC).", "Together these used 61 vCPU-minutes."]}}